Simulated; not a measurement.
{"property": "capture of carriers at a defect's level", "host": "diamond", "formula": "C", "space_group": "Fd-3m", "defect": "S on a site of C next to S on a site of C", "symbol": "S_C–S_C", "level": "(+1/0)", "series": ["Capture at the levels of S_C–S_C in diamond", "Capture at the (+1/0) level of S_C in diamond, alone and with a neighbouring defect"], "method": "Every value is calculated by DFT, and not measured, in our plane-wave PAW DFT code. Each is under its method's name: the screened hybrid HSE06; DD-r²SCAN, which is r²SCAN with a share of 1/ε∞ = 0.173 of unscreened exact exchange; the middle-range hybrid HISS; or plain r²SCAN, whose gap is too narrow. The cell has 216 sites, on r²SCAN's lattice, with a shifted 2×2×2 k-mesh and smooth cutoffs centred on 390 eV (HSE06, DD-r²SCAN, HISS and r²SCAN). Each charge's start came from a search of many sites, shapes and spins in r²SCAN and HSE06, on an earlier build. HSE06 relaxed those starts. To find two states that a downhill path joins, one charge's structure is then given the other charge and relaxed. Each method relaxed both states at those spins, and followed each along the line through the minima, with closed shells kept unpolarised. Lower electronic states were searched for at both minima's structures, and not at the other points. The points take a looser SCF tolerance than the default, which moved a test's energy by under 0.2 meV. Where the carrier leaves its orbital on the defect, the difference of the two curves is extended as a straight line. Levels have Kumagai and Oba's correction (Phys. Rev. B 89, 195205), and count from that method's own band edges. Cross-sections follow Alkauskas, Yan and Van de Walle (Phys. Rev. B 90, 075202), on each method's anharmonic curves. All take HSE06's electron–phonon coupling with the bands within 26 meV of the edge, uncorrected for the cell's charge, and a point charge's Sommerfeld factor at HSE06's harmonic mean mass. That analysis is by our own code. There is no spin–orbit coupling, dispersion term, vibrational entropy or narrowing of the gap by vibrations.", "lab_check": {"result": "This kind missed most of the marks that were set before it was compared with measurements. Only its levels passed. The figures are HSE06's, mostly for Si, Ge and GaN, and no gate oxide or silicon nitride was checked.", "levels": "Passed in HSE06 and DD-r²SCAN, and missed in the other two. 55 of 57 were found, and missed by 0.13 eV on average (10% of the gap), and by up to 0.67. DD-r²SCAN's missed by 0.13, HISS's by 0.18 and r²SCAN's by 0.28. Differences within a host missed by 0.14 eV, which is 90% of their mean size, though those over 0.2 eV had the right sign in 93% of pairs. The only three in oxides (Ga₂O₃ and ZnO) were all about 0.4 eV too shallow (34 to 71% of their depth). HSE06's gaps of GaN and AlN are 8% too narrow, and the other hybrids' 5 to 16% too wide. Oxides' gaps may be further off.", "relaxation_energies": "Missed. 20 were too large by 0.17 eV on average (53% of the measured mean), as an offset and not a factor, and the other hybrids' were larger still. In GaN about 0.07 eV of that comes from how the measured ones are defined. Changes within a host were good to 28%, and those over 0.1 eV had the right sign in 96% of pairs. Ten phonon energies were 37% too low, largely as they leave out the ions beyond the cell.", "light": "Missed. All 16 energies were too low, by 0.45 eV on average (17%; DD-r²SCAN's missed by 12% and HISS's by 11%) and by up to 1.3 in ZnO, though changes over 0.2 eV within a host all had the right sign. Ten widths in GaN were within 11% on average, but their order was unreliable.", "cross_sections": "Missed badly. 30 of 44 got a value. The 16 that release under three times their relaxation energy were off by a median factor of 10, and by up to 10⁵. The other 14 were off by a median factor of about 6,000, and by up to 10¹⁰ or more, nearly all too low, as were all 7 at attractive centres.", "barriers": "Missed. The cross-sections' own had a value for only 11, which missed by 0.02 eV on average, or as much as their size. Of the 16 classical barriers on the curves, 8 were under 0.1 eV, and the rest were 0.12 to 2.3 eV. So a high barrier or a small cross-section here doesn't show that the real capture is slow."}, "known_error": "A random sample, of 69 levels of 25 defects, was repeated in HSE06 in a cell about twice as large, at one k-point. In gaps over 2 eV the levels moved by 0.3% of the gap on average, the relaxation energies by 1.5% of their mean and the barriers by 5% of theirs. In narrower gaps those were 1.3%, 7% and 27%, the last mostly in a few cases. Cross-sections typically moved under twofold, but at worst by over 10⁵ (in Ge). By the later, fuller set of those repeats, about one in nine distances between the minima, and one in seven Huang–Rhys factors, moved by 10% or more. Searching 26 crossings in all coordinates changed their barriers by about 20% of their mean, and lowered 5 by over 0.1 eV. In a small cell, VASP's HSE06 repeated 172 sums of the two relaxation energies to 0.3% of their mean in the wider gaps, and to 0.5% in the narrower. In one more it ended in another electronic state, and was 55% higher. A barrier that rests on an extended curve is rough. Searching 61 defects again, with three times the random moves, found a lower state at 7 of their 183 stable charges (4%).", "definitions": "Q is the mass-weighted distance along the straight line from the higher charge's minimum (x = 0) to the lower's (x = 1). A charge's relaxation energy is its energy at the other's structure above its own minimum. Its phonon energy is from the cell's curvature along Q about that minimum, and its Huang–Rhys factor counts the phonons in its relaxation. A barrier on the curves is the least classical energy at which the two states meet, with the carrier at its band's edge. Tunnelling or a crossing off the line can make a real activation energy far lower, and a repulsive centre's field adds to it. Marcus's is (released − λ)²/4λ, for the mean relaxation energy λ, where the two are within twofold. A capture is inverted if it releases more than the final charge's relaxation energy. Light's energies are vertical ones, between the level and that band's edge. They're given where they lie in the gap and both charges keep the carrier on the defect, and don't show that it glows. A width is at half height, for a Gaussian. It takes one vibration along the line for all those in the cell, and so is narrower than they would give wherever soft and stiff ones both take part. A cross-section is for direct capture by many phonons alone, into one final structure, and is the coefficient over √(3kT/m), with the density-of-states mass. It leaves out capture through excited or hydrogen-like states, other vibrations, Auger capture and light, so a real one can be far larger. The carrier is taken to be in its band, though many oxides trap holes by themselves. A host's atom between the sites, with an empty site beside it, has sometimes just swung aside by about 1 Å, with its bonds whole. A small v is a vacancy.", "notes_with_values_in_HSE06_unless_they_name_another_method": ["Some of these results are doubtful; see the notes after them."], "band_gap_eV": {"HSE06": 5.29, "DD-r²SCAN": 5.59, "HISS": 6.02, "r²SCAN": 4.36}, "level_above_valence_band_eV": {"HSE06": 3.2, "DD-r²SCAN": 3.32, "HISS": 3.67, "r²SCAN": 2.59}, "distance_between_the_minima_u½Å": {"HSE06": 1.25, "DD-r²SCAN": 1.13, "HISS": 1.11, "r²SCAN": 1.17}, "longest_move_of_an_atom_Å": {"HSE06": 0.12, "DD-r²SCAN": 0.11, "HISS": 0.1, "r²SCAN": 0.11}, "states": [{"charge": 1, "net_spin_μB": 1, "structure_in_HSE06": "One S lies on a 4-fold site of C, with 3 C at 1.67 to 1.73 Å and 1 S at 1.70 Å. One S lies on a 4-fold site of C, with 3 C at 1.67 to 1.73 Å and 1 S at 1.70 Å. Those two atoms are 1.70 Å apart.", "relaxation_energy_eV": {"HSE06": 0.38, "DD-r²SCAN": 0.36, "HISS": 0.4, "r²SCAN": 0.33}, "phonon_energy_meV": {"HSE06": 45, "DD-r²SCAN": 48, "HISS": 50, "r²SCAN": 45}, "Huang_Rhys_factor": {"HSE06": 8.5, "DD-r²SCAN": 7.6, "HISS": 7.9, "r²SCAN": 7.4}}, {"charge": 0, "net_spin_μB": 0, "structure_in_HSE06": "One S lies on a 4-fold site of C, with 1 S at 1.63 Å and 3 C at 1.72 Å. One S lies on a 4-fold site of C, with 1 S at 1.63 Å and 3 C at 1.72 Å. Those two atoms are 1.63 Å apart.", "relaxation_energy_eV": {"HSE06": 0.44, "DD-r²SCAN": 0.41, "HISS": 0.46, "r²SCAN": 0.37}, "phonon_energy_meV": {"HSE06": 51, "DD-r²SCAN": 55, "HISS": 59, "r²SCAN": 51}, "Huang_Rhys_factor": {"HSE06": 8.5, "DD-r²SCAN": 7.5, "HISS": 7.8, "r²SCAN": 7.3}}], "electron_capture": {"reaction": "S_C–S_C(+1) + e⁻ → S_C–S_C(0)", "centre": "attractive", "energy_released_eV": {"HSE06": 2.09, "DD-r²SCAN": 2.26, "HISS": 2.35, "r²SCAN": 1.77}, "barrier_rests_on_an_extended_curve_in": "HSE06, DD-r²SCAN, HISS and r²SCAN", "barrier_on_the_curves_eV": {"HSE06": "over 2.5", "DD-r²SCAN": "over 2.5", "HISS": "over 2.5", "r²SCAN": "1.3 to over 2.5, by where the extension begins"}, "Marcus's_barrier_eV": {"HSE06": 1.73, "DD-r²SCAN": 2.27, "HISS": 2.17, "r²SCAN": 1.43}, "emitted_light_eV": {"HSE06": 1.66, "DD-r²SCAN": 1.85, "HISS": 1.9, "r²SCAN": 1.4}, "its_width_at_0_K_eV": {"HSE06": 0.33, "DD-r²SCAN": 0.33, "HISS": 0.37, "r²SCAN": 0.3}, "absorbed_light_that_frees_the_carrier_eV": {"HSE06": 2.47, "DD-r²SCAN": 2.63, "HISS": 2.75, "r²SCAN": 2.1}, "doubts_on_the_cross_section": "In HSE06 the capture releases over three times its relaxation energy, where one vibration gives far too little, and other routes usually take over. An attractive centre often captures much faster through its hydrogen-like states.", "direct_multiphonon_cross_section_at_300_K_cm²": {"HSE06": "under 1e-24", "DD-r²SCAN": "under 1e-24", "HISS": "under 1e-24"}, "in_HSE06": {"coupling_eV_per_u½Å": 0.011, "coupling_taken_at": "S_C–S_C(0)", "Sommerfeld_factor_at_300_K": 17.0}}, "hole_capture": {"reaction": "S_C–S_C(0) + h⁺ → S_C–S_C(+1)", "centre": "neutral", "energy_released_eV": {"HSE06": 3.2, "DD-r²SCAN": 3.32, "HISS": 3.67, "r²SCAN": 2.59}, "barrier_rests_on_an_extended_curve_in": "HSE06, DD-r²SCAN, HISS and r²SCAN", "barrier_on_the_curves_eV": {"HSE06": "over 2.5", "DD-r²SCAN": "over 2.5", "HISS": "over 2.5", "r²SCAN": "over 2.5"}, "Marcus's_barrier_eV": {"HSE06": "over 2.5", "DD-r²SCAN": "over 2.5", "HISS": "over 2.5", "r²SCAN": "over 2.5"}, "emitted_light_eV": {"HSE06": 2.82, "DD-r²SCAN": 2.96, "HISS": 3.27, "r²SCAN": 2.26}, "its_width_at_0_K_eV": {"HSE06": 0.3, "DD-r²SCAN": 0.31, "HISS": 0.33, "r²SCAN": 0.23}, "absorbed_light_that_frees_the_carrier_eV": {"HSE06": 3.64, "DD-r²SCAN": 3.73, "HISS": 4.12, "r²SCAN": 2.96}, "doubts_on_the_cross_section": "In HSE06 the capture releases over three times its relaxation energy, where one vibration gives far too little, and other routes usually take over. The coupling along the line is very weak, as it is where symmetry forbids it, so other vibrations, or a band just past the edge, may carry the capture.", "direct_multiphonon_cross_section_at_300_K_cm²": {"HSE06": "under 1e-24", "DD-r²SCAN": "under 1e-24", "HISS": "under 1e-24", "r²SCAN": "under 1e-24"}, "in_HSE06": {"coupling_eV_per_u½Å": 0.0, "coupling_taken_at": "S_C–S_C(+1)", "Sommerfeld_factor_at_300_K": 1.0}}, "agreement_between_methods": {"the_level_lies": {"in the gap's upper half": "HSE06, DD-r²SCAN, HISS and r²SCAN"}, "the_lower_barrier_on_the_curves_is": {"neither, within 0.05 eV or both too high": "HSE06, DD-r²SCAN and HISS"}, "the_electron's_capture_is": {"inverted": "HSE06, DD-r²SCAN, HISS and r²SCAN"}, "the_hole's_capture_is": {"inverted": "HSE06, DD-r²SCAN, HISS and r²SCAN"}, "range_of_λ_among_the_hybrids_as_percent_of_its_mean": 9}, "atoms_in_HSE06": {"orbital_that_takes_the_carrier": "By Löwdin's projections at x = 0.5 and one k-point, which can make like atoms differ, it has 14% on S2 (mostly p), 14% on S1 (mostly p), 12% on C5 (mostly p), 12% on C3 (mostly p), 11% on C6 (mostly p) and 11% on C4 (mostly p), and 4% on the half of the atoms that is furthest from the defect.", "bonds_and_near_distances_that_change_most_Å_from_+1_to_0": ["S1–S2 1.699 → 1.625", "C2–S2 1.670 → 1.719", "C1–S1 1.670 → 1.719", "C8–C5 1.508 → 1.481", "C3–C7 1.508 → 1.481", "C4–C9 1.508 → 1.481"], "columns": "atom | place at x = 0, in Å from the defect's middle | move to x = 1, in Å | moments at x = 0 and 1, in μB", "nearest_atoms": ["S1 | 0.39 -0.53 -0.53 | 0.08 0.06 0.06 | 0.21 0.00", "S2 | -0.39 0.53 0.53 | -0.08 -0.06 -0.06 | 0.21 0.00", "C1 | -0.49 -1.54 -1.54 | 0.02 0.05 0.05 | 0.01 0.00", "C2 | 0.49 1.54 1.54 | -0.02 -0.05 -0.05 | 0.01 0.00", "C3 | 1.43 0.48 -1.46 | 0.06 -0.01 -0.03 | 0.07 0.00", "C4 | -1.43 1.46 -0.48 | -0.06 0.03 0.01 | 0.07 0.00", "C5 | -1.43 -0.48 1.46 | -0.06 0.01 0.03 | 0.07 0.00", "C6 | 1.43 -1.46 0.48 | 0.06 -0.03 -0.01 | 0.07 0.00", "C7 | 2.27 -0.46 -2.28 | 0.03 0.00 -0.02 | 0.01 0.00", "C8 | -2.27 0.46 2.28 | -0.03 0.00 0.02 | 0.01 0.00", "C9 | -2.27 2.28 0.46 | -0.03 0.02 0.00 | 0.01 0.00"]}, "curves_in_HSE06": {"columns": "x | Q in u½Å | the cell's energy in eV above its own minimum, of S_C–S_C(+1) | of S_C–S_C(0). Brackets mark a point that the curve leaves out, as one charge's electrons are changing their state there or before it, and a dash one that wasn't obtained.", "points": ["-3.46 | -4.33 | 5.409 | –", "-1.72 | -2.15 | 1.115 | (2.368)", "-1.19 | -1.49 | 0.635 | 1.885", "-0.61 | -0.77 | 0.153 | 1.052", "0.00 | 0.00 | 0.000 | 0.435", "0.25 | 0.31 | 0.024 | 0.254", "0.50 | 0.63 | 0.094 | 0.117", "0.75 | 0.94 | 0.213 | 0.030", "1.00 | 1.25 | 0.383 | 0.000", "1.55 | 1.94 | (0.623) | 0.153", "2.07 | 2.59 | – | 0.605", "2.62 | 3.28 | – | 1.392", "3.22 | 4.04 | – | 2.591"]}, "host_crystal": {"primitive_cell_Å": ["0.0000 1.7799 -1.7799", "-1.7799 -1.7799 0.0000", "0.0000 1.7799 1.7799"], "supercell_matrix": [[-3, 0, 3], [-3, 0, -3], [-3, -6, -3]], "nearest_image_Å": 10.7, "means_over_directions_in_r²SCAN": {"optical_permittivity": 5.78, "static_permittivity": 5.78}, "masses_of_one_band_and_valley_in_HSE06": {"electron": {"density_of_states": 0.48, "harmonic_mean": 0.37}, "hole": {"density_of_states": 0.61, "harmonic_mean": 0.33}}}, "notes_on_the_results": {"notes_with_values_in_HSE06_unless_they_name_another_method": ["In r²SCAN the range of the electron's barrier includes an extension from a point at which two orbitals seem to mix, which tends to be too high."]}, "run_times": ["HSE06 relaxation and search for lower electronic states in our DFT code, 3 runs (216 atoms): 23 to 39 s each on one H100.", "HSE06 in our DFT code: both charges' relaxations, the points of both curves, and the searches for lower electronic states (216 atoms): 188 s on one H100.", "HSE06 relaxation of the perfect supercell, and band edges in the primitive cell, in our DFT code (216 atoms): 9 s on one H200.", "HSE06 electron–phonon couplings with the band edges in our DFT code (216 atoms): 122 s on one H100.", "DD-r²SCAN in our DFT code: both charges' relaxations, the points of both curves, and the searches for lower electronic states (216 atoms): 251 s on one H100.", "DD-r²SCAN relaxation of the perfect supercell, and band edges in the primitive cell, in our DFT code (216 atoms): 15 s on one H200.", "HISS in our DFT code: both charges' relaxations, the points of both curves, and the searches for lower electronic states (216 atoms): 237 s on one H100.", "HISS relaxation of the perfect supercell, and band edges in the primitive cell, in our DFT code (216 atoms): 27 s on one H200.", "r²SCAN in our DFT code: both charges' relaxations, the points of both curves, and the searches for lower electronic states (216 atoms): 1,309 s on 32 vCPUs (AMD EPYC 9755).", "r²SCAN relaxation of the perfect supercell, and band edges in the primitive cell, in our DFT code (216 atoms): 27 s on 32 vCPUs (Intel Xeon)."]}